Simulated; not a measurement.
{"formula": "Ca2Ir2In", "space_group": "C2/c", "property": "electric field gradients and quadrupole couplings", "method": {"name": "r²SCAN", "program": "dft", "known_error": "These runs use's own PAW data, which differ from the ground state's."}, "notes": ["The gradients are for atoms at rest. Vzz is the tensor's principal value of largest size. A coupling is the size of eQVzz/h, for the isotope's tabulated quadrupole moment Q (Stone, IAEA, INDC(NDS)-0833, 2021).", "Spin–orbit coupling is left out, which can move the gradients at and beside Ir and In. In our tests it moved some heavy elements' by next to nothing, and Bi's in Bi₂Se₃ by over half."], "caution": "Some of these results are doubtful; see the notes after them.", "structure": {"cell": {"a": 10.205, "b": 5.668, "c": 7.988, "beta": 104.1}, "sites": [["Ca", "8f", 0.1473, 0.1458, 0.1457], ["Ir", "8f", 0.144, 0.345, 0.5103], ["In", "4e", 0, 0.6178, 0.25]], "relaxed_in": "r²SCAN", "starting_structure": "a calculated one, made by putting other elements into a structure from the Materials Project or the Crystallography Open Database and relaxing it with the learned potential PET-OMat"}, "values": {"sites": {"Ca": {"Vzz_1e21_V_per_m2": 3.14, "asymmetry": 0.66, "isotope": "43Ca", "quadrupole_coupling_size_MHz": 3.1, "highest_NQR_line_MHz": 0.634}, "Ir": {"Vzz_1e21_V_per_m2": -16.0, "asymmetry": 0.52, "Vzz_axis": "towards a neighbouring Ir", "isotope": "191Ir", "quadrupole_coupling_size_MHz": 317, "highest_NQR_line_MHz": 165}, "In": {"Vzz_1e21_V_per_m2": -16.8, "asymmetry": 0.57, "isotope": "115In", "quadrupole_coupling_size_MHz": 314, "highest_NQR_line_MHz": 50.9}}}, "ground_state": {"method": "r²SCAN", "program": "dft", "energy_above_hull_meV_per_atom": 33, "magnetic_order": "none"}, "notes_on_the_results": {"notes": ["By Löwdin's projections in the DFT code, Ir's d orbitals hold 8.21 electrons, and dxy + dx²−y² − (dxz + dyz)/2 − dz² is +0.33, with z along the axis of Vzz. These counts move charge from anions to cations, so they compare only between sites with like neighbours, and to about 0.03 electron. A positive imbalance makes Vzz more positive, but uneven p orbitals, which aren't counted, often outweigh it.", "The gradient at Ir is less sure than the known error says.", "At Ca and In, a coarser mesh of k-points may change the gradient by up to a quarter, or by 0.04 × 10²¹ V/m² where it is small.", "The remaining notes are on the crystal's structure and ground state.", "Another structure of this formula, one from Alexandria in space group Immm, lies 21 meV per atom below the crystal."]}, "run_times": {"this_property": ["r²SCAN single point with electric field gradients (10 atoms, 1,920 k-points): 49 s on 16 vCPUs (Intel Xeon).", "r²SCAN single point with electric field gradients on a coarser k-mesh as a check (10 atoms, 810 k-points): 68 s on 4 vCPUs (Intel Xeon).", "r²SCAN single point (10 atoms, 400 k-points): 15 s on 16 vCPUs (AMD EPYC).", "Together these used 22 vCPU-minutes."]}}